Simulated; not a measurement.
{"formula": "BaMg2As2", "space_group": "P-3m1", "property": "point defect", "of": {"defect": "interstitial Ba"}, "method": {"name": "HSE06 supercell at one k-point, with the atoms held where r²SCAN+rVV10 left them after a search in PBEsol, and corrected for its size", "program": "VASP 6.6.1, with our DFT code for the band gap and the permittivities, and pydefect 0.10.1 for the correction", "known_error": "This sort of defect wasn't checked systematically, but donors' levels deeper than 0.1 eV were 0.3 eV from measured ones on average, and anion vacancies' 0.5 eV."}, "notes": ["Charges from +2 to 0 were calculated, in a supercell of 50 atoms whose images lie 10.9 Å apart. There, at one mean-value k-point, away from Γ, VASP relaxed six defect structures with PBEsol, and then, with r²SCAN+rVV10, the best at each charge that the defect held. A relaxation stops, often at its first step in the second functional, once it is predicted to gain under 4 meV more in the first or 8 meV in the second, and that gain is counted. One that runs out of steps may have up to 50 meV left. The size correction (after Kumagai and Oba) uses a static permittivity of 13.5 to 15.6 by axis.", "Only its likeliest places were calculated, so a lower one may have been missed. Only the nearest neighbours are listed, so longer bonds may be left out.", "A shallow level's depth isn't the hybrid's own, since the model takes its mass and permittivity from the study in r²SCAN.", "The remaining notes are on the crystal's structure and ground state.", "The gap in r²SCAN+rVV10 is typically 20 to 30% too narrow, by our tests."], "caution": "Some of these results are doubtful; see the notes after them.", "values": {"host_band_gap_eV": 1.67, "stable_charges": [2, 1, 0], "further_charges_may_be_stable": true, "transition_levels": [{"charges": "+2/+1", "above_valence_band_eV": 1.57, "below_conduction_band_eV": 0.1, "kind": "shallow donor"}, {"charges": "+1/0", "above_valence_band_eV": 1.64, "below_conduction_band_eV": 0.03, "kind": "shallow donor"}]}, "structure": {"cell": {"a": 4.47, "c": 7.724}, "sites": [["Ba", "1a", 0, 0, 0], ["Mg", "2d", "1/3", "2/3", 0.3772], ["As", "2d", "1/3", "2/3", 0.7265]], "relaxed_in": "r²SCAN+rVV10", "starting_structure": "a calculated one from the Materials Project"}, "ground_state": {"method": "r²SCAN+rVV10", "program": "our DFT code", "energy_above_hull_meV_per_atom": 0, "magnetic_order": "none"}, "notes_on_the_results": {"notes": ["VASP then ran HSE06 on two of the defect's structures and on the perfect cell, with the atoms held. Those are the states that were stable in r²SCAN or might become so, and the hybrid hasn't tested any other charge. The valence-band top is the perfect cell's highest level, moved by r²SCAN's step from its k-point to the true top, and the gap of 1.7 eV is HSE06's by our DFT code.", "As the Fermi level rises through the gap, the defect's charge goes from +2 to +1, then 0. (+2/+1) is shallow: no deeper state of its electron was found, and a hydrogen-like model with a calculated band mass of 0.38 free-electron masses binds it by roughly 0.1 eV. (+1/0) is shallow: no deeper state of its electron was found, and a hydrogen-like model with a calculated band mass of 0.38 free-electron masses binds it by roughly 0.026 eV. No negative state was found to be stable in the gap.", "Counting from the valence-band top, the study from r²SCAN+rVV10's energies, in the same gap, has (+2/+1) shallow, about 0.1 eV from the conduction-band bottom by a hydrogen-like model; (+1/0) shallow, about 0.026 eV from the conduction-band bottom by a hydrogen-like model.", "At a charge of +2, it has 6 Mg at 3.06 Å, 6 As at 3.16 Å and 2 Ba at 3.93 Å.", "In HSE06 some of the charge is in a band at a charge of +1, so that state is left out.", "No run was made at a negative charge, since the search stops where PBEsol shows no level of the defect's own for more electrons, so such a state isn't ruled out.", "These further numbers aren't settled. A state at a charge of +1 isn't counted, since some of the charge is in a band. If it is counted, then by HSE06's own states, at +2 and +1, (+2/+1) lies 0.22 eV below the conduction-band bottom. The energy of so spread an electron depends on the cell. At its one k-point, the perfect crystal's lowest empty level lies 0.36 eV above the conduction-band bottom, and the electron gains up to 0.10 eV by exchange with itself."]}, "run_times": {"this_property": ["Our DFT code, r²SCAN single point, 2 runs (5 atoms): 5 s (75 k-points) and 10 s (375 k-points) on 4 vCPUs (AMD EPYC).", "Our DFT code, r²SCAN single point with band energies, 4 runs (5 atoms): from 6 s (75 k-points, bands at 12 k-points) to 11 s (75 k-points, bands at 68 k-points) on 4 vCPUs (AMD EPYC), summing to 33 s.", "Our DFT code, HSE06 single point with band energies (5 atoms, 144 k-points, bands at 1 k-point): 24 s on 16 vCPUs (AMD EPYC).", "Our DFT code, r²SCAN DFPT Γ-point phonons, permittivity and Born charges with their ground state (5 atoms, 144 k-points, 320-point k-mesh for the density and further k-points of its own for the field's response): 25 s on 16 vCPUs (AMD EPYC).", "pydefect, finite-size charge corrections, 7 runs: 1 to 3 s each on 4 vCPUs, summing to 13 s.", "Its runs, timed or not, include those on the perfect crystal, and the semilocal search for the defect's structures."]}}